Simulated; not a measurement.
{"formula": "ZnCN2", "space_group": "I-42d", "property": "electronic permittivity and Born charges", "method": {"name": "HSE06 perturbation theory, with the ions held, on the structure from r²SCAN", "program": "dft", "known_error": "In our tests of HSE06 on 19 crystals without moments, the electronic permittivity was typically 2% from the measured one, and at worst 35% too low."}, "notes": ["The indices and the reflectance, at normal incidence, hold well below the gap and above the vibrations, and the polarisability is by Clausius and Mossotti's relation. A single permittivity is a mean over directions, and the single index and the reflectance follow from the mean electronic permittivity. The principal indices are listed lowest first, and the birefringence is their spread.", "Tensors have x along a and y in the plane of a and b, and a Born tensor is that of the atom at its site's listed position, with a row for each direction of the field.", "The structure's stability wasn't tested in HSE06.", "The remaining notes are on the crystal's structure and ground state.", "The gap in r²SCAN is typically 20 to 30% too narrow, by our tests."], "caution": "The crystal's structure or ground state is in some doubt; see the notes after the results.", "values": {"electronic_permittivity": 3.32, "refractive_index": 1.82, "principal_refractive_indices": [1.668, 1.668, 2.099], "birefringence": 0.431, "reflectance_below_the_gap": 0.085, "electronic_polarisability_Å3_per_formula_unit": 5.44, "electronic_permittivity_tensor": [[2.78, 0, 0], [0, 2.78, 0], [0, 0, 4.4]], "born_charges_e": [{"site": "Zn", "mean": 2.24, "tensor": [[2.18, 0, 0], [0, 1.91, -0.2], [0, -0.44, 2.64]]}, {"site": "C", "mean": 1.62, "tensor": [[-0.11, 0, 0], [0, 0.9, 1.77], [0, 2.05, 4.07]]}, {"site": "N", "mean": -1.93, "tensor": [[-1.09, 0.29, -0.14], [0.26, -1.36, -0.94], [0.13, -1.13, -3.35]]}]}, "structure": {"cell": {"a": 8.785, "c": 5.412}, "sites": [["Zn", "8d", 0.0464, 0.25, 0.125], ["C", "8d", 0.5686, 0.25, 0.125], ["N", "16e", 0.0724, 0.6913, 0.4201]], "relaxed_in": "r²SCAN", "starting_structure": "a measured one from the Crystallography Open Database"}, "ground_state": {"method": "r²SCAN", "program": "dft", "energy_above_hull_meV_per_atom": 0, "magnetic_order": "none"}, "notes_on_the_results": {"notes": ["The remaining notes are on the crystal's structure and ground state.", "Learned potentials relaxed some other structures of this formula and put them higher, and DFT didn't calculate them, so one may still be lower."]}, "run_times": {"this_property": ["HSE06 single point (16 atoms, 3×3×3 k-mesh): 29 s on 16 vCPUs (AMD EPYC).", "HSE06 DFPT permittivity and Born charges with their ground state, 2 runs (16 atoms): 4.8 min (3×3×3 k-mesh) and 8.9 min (45 k-points) on 16 vCPUs.", "Together these used 3.8 vCPU-hours."]}}